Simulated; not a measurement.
{"formula": "Fr2NaAs", "space_group": "P6_3/mmc", "property": "spin–orbit splittings at the band edges", "method": {"name": "r²SCAN with spin–orbit coupling", "program": "dft", "known_error": "In our tests on 11 semiconductors with no atom heavier than tellurium, r²SCAN's split-off energies were typically 5% under the measured ones (in Carrier and Wei, arXiv:cond-mat/0403409), while its gaps are usually too narrow, and its spin splittings have had only one test against measurement (Sakano et al., arXiv:1205.3005)."}, "notes": ["The bands, and so the gap, were made self-consistent with spin–orbit coupling, with no atom moved.", "The crystal has an inversion, which with time reversal keeps every level twofold, so no band's spins are split.", "The remaining notes are on the crystal's structure and ground state.", "Nearly all the compounds of Fr from which the hull is built are copies of like elements' compounds, so a missing competing phase is likelier than usual.", "The ground state's two gaps alone don't show whether spin–orbit coupling has inverted the bands."], "caution": "Some of these results are doubtful; see the notes after them.", "values": {"r²SCAN_gap_without_the_coupling_eV": 0.21, "r²SCAN_gap_with_the_coupling_eV": 0.12, "valence_top_at": "H", "conduction_bottom_at": "Γ", "valence_spin_splitting_meV": 0, "valence_spin_splitting_coefficient_α_eV_Å": 0, "conduction_spin_splitting_meV": 0, "conduction_spin_splitting_coefficient_α_eV_Å": 0}, "structure": {"cell": {"a": 5.291, "c": 14.299}, "sites": [["Fr", "4f", "1/3", "2/3", 0.601], ["Na", "2b", 0, 0, 0.25], ["As", "2c", "1/3", "2/3", 0.25]], "relaxed_in": "r²SCAN+rVV10", "starting_structure": "a guess, made by putting other elements into another crystal's structure, with its cell estimated from like compounds, by learned potentials and a fit to DFT's volumes"}, "ground_state": {"method": "r²SCAN+rVV10", "program": "dft", "energy_above_hull_meV_per_atom": 3, "magnetic_order": "none"}, "notes_on_the_results": {"notes": ["In so narrow a gap the coupling may have inverted the bands, which this calculation doesn't check.", "Without the coupling, neither edge is a threefold level that lies clear of the other bands, so no split-off energy is given.", "The remaining notes are on the crystal's structure and ground state.", "In r²SCAN+rVV10, a gap as narrow as this crystal's is often half the real one, or less."]}, "run_times": {"this_property": ["r²SCAN single point, 2 runs (8 atoms): 13 s (50 k-points) and 18 s (147 k-points) on 4 vCPUs (Intel Xeon).", "r²SCAN single point with band energies, 2 runs (8 atoms, 108 k-points): 19 s (bands at 12 k-points) and 34 s (bands at 49 k-points) on 4 vCPUs (Intel Xeon).", "r²SCAN+SOC single point with band energies (8 atoms, 50 k-points, with a search for the band edges over many further k-points): 1.9 min on 16 vCPUs (Intel Xeon).", "Together these used 35 vCPU-minutes."]}}